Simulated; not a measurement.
{"formula": "La2Al4O9", "space_group": "Pbam", "property": "surface energy and band edges", "of": {"face": "(0 1 0)", "termination": "La, with 2 O at 0.36 Å and Al at 1.38 Å beneath it as cut"}, "method": {"name": "r²SCAN on a slab, with HSE06 for the band edges that are marked so", "program": "dft", "known_error": "In our tests on ten faces, ionisation energies were on average 0.4 eV off in HSE06 and 0.8 in r²SCAN, and up to 1.1 and 1.7 too low (MgO), and seven faces' affinities 0.3 and 0.4 eV off on average, and up to 0.9 and 1.2; the surface energy is untested."}, "notes": ["The cut isn't flat, but goes round some atoms.", "The cut breaks 13.9 La–O (2.43 to 2.55 Å) and 9.2 Al–O (1.99 Å) bonds per nm², for the two new faces together.", "The slab is bare and stoichiometric. A learned potential (PET-OMat) chose its cut and starting positions, from which r²SCAN relaxed it, with its middle held. A reconstruction may have been missed.", "The remaining notes are on the crystal's structure and ground state.", "The gap in r²SCAN is typically 20 to 30% too narrow, by our tests."], "caution": "Some of these results are doubtful; see the notes after them.", "structure": {"cell": {"a": 7.639, "b": 8.395, "c": 5.666}, "sites": [["La", "4g", 0.1489, 0.325, 0], ["Al", "4e", 0, 0, 0.2588], ["Al", "4h", 0.1425, 0.6612, 0.5], ["O", "2d", 0, 0.5, 0.5], ["O", "4g", 0.1533, 0.0514, 0], ["O", "4h", 0.1479, 0.0727, 0.5], ["O", "8i", 0.103, 0.782, 0.2499]], "relaxed_in": "r²SCAN", "starting_structure": "a calculated one from the Materials Project", "slab": {"atoms": 90, "thickness_A": 25.2, "surface_cell": {"a": 5.67, "b": 7.64, "gamma": 90.0}}}, "values": {"surface_energy_J_per_m2": 1.29, "ionisation_energy_eV": 4.14, "electron_affinity_eV": -0.18, "ionisation_energy_hse06_eV": 4.83, "electron_affinity_hse06_eV": -0.47, "tensile_surface_stress_averaged_over_directions_N_per_m": 0.9, "outer_atoms_move_out_from_slab_middle_A": {"La": -0.01}}, "ground_state": {"method": "r²SCAN", "program": "dft", "energy_above_hull_meV_per_atom": 115, "magnetic_order": "none"}, "notes_on_the_results": {"notes": ["Relaxed in a learned potential, the crystal itself gains a little by distorting, which may have lowered this surface energy by up to 0.13 J/m².", "The slab's lowest empty level lies 0.8 eV below the crystal's conduction band. It isn't counted as a state of the face, since it is bound by under 0.7 eV, if at all, and so probably spreads into the vacuum.", "The surface stress isn't converged with thickness: a thinner slab gives 0.4 N/m."]}, "run_times": {"this_property": ["The learned potential PET-OMat, first guess at the structure, which DFT may not use (30 atoms): 15 s on 4 vCPUs (AMD EPYC).", "The learned potential PET-OMat, screening and relaxations of candidate slabs, 3 runs (at most 128 atoms): from 6.9 min (1 face) to 29 min (13 faces) on 16 vCPUs, summing to 44 min.", "r²SCAN relaxation in a fixed cell (90 atoms, 4 k-points, cell with vacuum, 8 steps): 5 s on one H100 GPU.", "r²SCAN relaxation in a fixed cell, 8 runs (cell with vacuum): from 14 s (60 atoms, 6 k-points, 6 steps) to 2.9 min (150 atoms, 4 k-points, 9 steps) on 16 vCPUs, summing to 7.6 min.", "r²SCAN single point, 7 runs: from 11 s (30 atoms, 36 k-points) to 2.6 min (90 atoms, 6 k-points, cell with vacuum) on 4 vCPUs (Intel Xeon), summing to 7.0 min.", "r²SCAN single point, 8 runs: from 9 s (60 atoms, 24 k-points) to 69 s (150 atoms, 6 k-points, cell with vacuum) on 16 vCPUs, summing to 4.8 min.", "r²SCAN single point with band energies, 4 runs (cell with vacuum): from 83 s (90 atoms, 12 k-points, bands at 22 k-points) to 2.9 min (150 atoms, 6 k-points, bands at 14 k-points) on 16 vCPUs (Intel Xeon), summing to 8.1 min.", "r²SCAN single point with band energies, 2 runs (30 atoms, bands at 1 k-point): 12 s (16 k-points) and 13 s (24 k-points) on 4 vCPUs (Intel Xeon).", "HSE06 single point with band energies (30 atoms, 16 k-points, bands at 3 k-points): 24 s on 16 vCPUs (AMD EPYC).", "HSE06 single point, 2 runs (60 atoms, 6 k-points, cell with vacuum): 1.7 to 1.9 min each on 16 vCPUs (Intel Xeon).", "Together these used 19 vCPU-hours and 5 s of an H100.", "These runs were for 5 cuts of its faces together."]}}